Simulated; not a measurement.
{"material": "amorphous Hf₆₈Zr₁₇Al₁₀Si₅ oxynitride with 20% N", "nominal_atomic_percent": {"Al": 3.61, "Hf": 24.52, "N": 12.79, "O": 51.15, "Si": 1.8, "Zr": 6.13}, "how_its_cells_were_made": "The learned potential PET-MAD-S 1.6 cooled 6 melts of about 98 atoms (starting temperature 4100 to 4500 K) at 91 to 98 K/ps, with its pressure corrected to DFT's, to 45% of their starting temperature, and then to 300 K in a few ps. VASP, in r²SCAN+rVV10 without spin, then relaxed each glass's atoms and volume at 0 K. Springs kept the hot anions from pairing. So fast a quench leaves more disorder than a real glass has, and the composition may really crystallise or unmix.", "cell": "Number 3 of 6. One cell's values scatter about the glass's.", "atoms_in_the_cell": {"Al": 3, "Hf": 25, "N": 13, "O": 51, "Si": 2, "Zr": 6}, "structure": {"method": "A learned potential's quench, last relaxed in r²SCAN+rVV10 by our DFT code.", "cubic_cell_side_angstrom": 10.725, "positions_angstrom": {"Al": [[1.27, 5.67, 7.0], [8.92, 8.46, 2.89], [7.65, 0.12, 4.54]], "Hf": [[4.61, 1.87, 3.53], [2.54, 8.11, 6.91], [1.75, 1.07, 5.14], [10.63, 8.83, 5.21], [6.79, 7.39, 5.04], [5.92, 4.95, 8.41], [1.19, 7.03, 2.29], [5.18, 0.49, 9.05], [8.12, 2.63, 9.2], [5.29, 3.68, 0.6], [4.0, 9.29, 1.21], [7.04, 4.34, 3.43], [0.44, 3.11, 8.75], [2.86, 5.47, 9.75], [6.37, 2.4, 6.33], [5.89, 7.9, 8.46], [9.7, 2.01, 2.7], [3.3, 2.68, 7.8], [1.85, 3.64, 3.08], [8.63, 5.74, 6.85], [1.2, 8.12, 10.02], [2.12, 1.76, 0.36], [9.59, 2.92, 5.93], [7.27, 7.16, 1.0], [9.51, 10.13, 0.29]], "N": [[1.5, 1.77, 7.1], [6.6, 6.55, 7.05], [9.66, 3.85, 9.82], [10.22, 9.28, 9.34], [5.56, 5.93, 4.18], [0.13, 2.33, 4.36], [0.5, 8.78, 1.21], [5.7, 3.35, 4.59], [8.09, 9.15, 1.3], [1.53, 9.86, 6.17], [2.46, 0.02, 1.41], [2.96, 2.88, 4.65], [7.57, 3.86, 7.44]], "O": [[6.79, 4.0, 10.02], [7.68, 7.21, 3.15], [1.15, 6.23, 0.33], [3.12, 8.05, 10.61], [6.14, 2.67, 2.18], [4.82, 3.88, 6.99], [6.77, 1.33, 8.18], [2.05, 9.34, 8.61], [0.67, 1.24, 9.75], [9.1, 6.38, 0.92], [4.79, 9.53, 7.84], [4.33, 6.45, 8.59], [10.5, 4.6, 6.91], [2.06, 4.33, 7.97], [8.21, 1.52, 5.58], [7.97, 0.94, 2.91], [3.41, 2.78, 1.85], [4.1, 8.3, 5.66], [0.52, 5.15, 2.68], [9.34, 7.03, 8.19], [0.79, 7.26, 6.14], [2.85, 5.98, 6.2], [0.63, 2.75, 1.63], [2.96, 5.32, 3.41], [8.36, 1.05, 10.67], [10.5, 0.42, 1.73], [3.52, 0.32, 4.48], [6.62, 9.37, 5.22], [10.46, 7.7, 3.48], [8.78, 3.71, 2.17], [3.91, 5.29, 0.78], [4.29, 3.9, 9.42], [5.12, 0.06, 2.36], [9.69, 9.52, 6.92], [6.29, 5.28, 1.69], [5.99, 0.88, 4.83], [6.55, 6.7, 9.91], [0.98, 10.16, 3.74], [5.47, 7.96, 1.74], [8.72, 7.2, 5.53], [2.99, 7.9, 2.57], [5.66, 1.72, 10.65], [5.46, 9.86, 10.53], [3.37, 1.4, 9.4], [1.79, 3.67, 10.27], [9.64, 1.98, 7.83], [4.57, 1.28, 6.99], [7.58, 9.01, 8.52], [8.98, 9.68, 4.19], [8.48, 4.36, 4.94], [1.62, 6.73, 8.49]], "Si": [[9.12, 8.64, 8.22], [1.07, 10.13, 2.11]], "Zr": [[4.78, 10.16, 5.78], [10.14, 4.73, 0.86], [0.64, 10.65, 7.94], [6.69, 0.55, 1.27], [4.48, 6.37, 2.45], [4.1, 4.76, 5.16]]}}, "density": {"method": "The volume that VASP's r²SCAN+rVV10 gave after the learned potential's quench.", "known_error": "It was 4% from the measured density (root mean square) in 45 oxide glasses and dense films.", "g_per_cm3": 8.27}, "thermal_conductivity": {"method": "Calculated by the harmonic theory of Allen and Feldman, in r²SCAN+rVV10 without spin, by our plane-wave PAW DFT code. That relaxed the cell's atoms again at its volume, to 0.003 eV/Å, and found its force constants by perturbation theory, at 500 eV and Γ. They were interpolated to 4×4×4 wavevectors, with the long-ranged forces of the Born charges. A mode's diffusivity sums its couplings to the others by the heat flux, and we gave that sum's delta function a Gaussian's standard deviation of 1.2 meV, which is four spacings of the lower half of the modes. The modes have Bose–Einstein statistics, and the structure is frozen at every temperature. Anharmonicity, the long free paths of sound waves, any electrons' heat and a film's interfaces are left out.", "known_error": "It usually reads low, and it failed its check on films. For about 55 bulk oxide glasses at room temperature, it gave a median 0.8 of the measured value, and 0.65 to 1.1 for eight in ten. About a quarter of those were measured as diffusivities, which we multiplied by our own heat capacities. For 19 oxide and nitride films the median was 0.8 too, but that range was 0.5 to 1.6, and it predicted the changes between one laboratory's films no better than assuming none. In–Zn and In–Ga–Zn oxides read 0.45 to 0.75, and no oxide of Hf or Zr could be checked. Other temperatures are nearly unchecked, and the cold values can be much lower still, as Si₃N₄'s was at 100 K.", "at_300_k_w_per_m_k": 0.787, "along_x_y_and_z_at_300_k_w_per_m_k": [0.803, 0.794, 0.765], "by_temperature_w_per_m_k": {"100 K": 0.369, "150 K": 0.517, "200 K": 0.635, "250 K": 0.723, "300 K": 0.787, "400 K": 0.869, "500 K": 0.915, "600 K": 0.942}}, "dielectric_response": {"method": "Perturbation theory in r²SCAN+rVV10 by our DFT code, on a shifted 2×2×2 mesh, with the ions' part from the harmonic modes at Γ. One soft mode can dominate that part in a cell.", "known_error": "These weren't themselves checked against measurements. In 356 oxide cells both constants were a median 2% above those of a method in VASP, whose static constant erred by about 25% against measured oxides. That one was 1.6 to 1.8 times too high for five of nine films with much La or Zr, and only 0.4 to 0.6 of the four highest measured constants, those of Nb₂O₅, SrTa₂O₆, LaLuO₃ and a bismuth borate.", "electronic_dielectric_constant": 4.84, "static_dielectric_constant": 20.4, "mean_born_charges_e": {"Al": 3.24, "Hf": 4.89, "N": -3.1, "O": -2.51, "Si": 3.42, "Zr": 4.93}}, "run_times": ["r²SCAN+rVV10 relaxation, perturbation theory with a field and Allen–Feldman sums in our DFT code (100 atoms): 847 s on 16 vCPUs (AMD EPYC)."]}